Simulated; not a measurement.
{"formula": "Cu2CdSiTeSe3", "space_group": "Cm", "property": "barrier to an ion's migration", "of": {"ion": "Cu", "charge": 1, "mechanism": "vacancy", "path": "the easiest"}, "method": {"name": "HSE06 in a supercell, on paths from nudged elastic bands in the learned potential PET-MAD", "program": "The DFT code, with UPET 0.3.1 and ASE 3.30 for the paths", "known_error": "In our tests on 21 barriers of charged defects in insulators, nearly all of them vacancies, HSE06 missed the measured one by 0.16 eV on average and was too low in 17, where r²SCAN missed by 0.13 eV."}, "notes": ["The barrier is the least energy, above the lowest form of one isolated vacancy, at which the hops that were found join into an endless path. The energy to make the vacancy, its binding to other defects, and zero-point motion are left out.", "The supercell has 64 atoms and repeats every 11.7 Å, with the crystal's lattice held. The vacancy is made by removing Cu⁺, against a uniform background charge, so no polaron goes with it. The lattice is r²SCAN's, and HSE06's own could give another barrier. The potential has no notion of charge, so its own energies may be those of another charge.", "The potential's own figures and the size corrections come from structures that the learned potential PET-MAD relaxed and DFT didn't. The potential was trained on r²SCAN, and has no notion of charge.", "Each energy has its own size correction, for the strain between the defect and its periodic copies, which the potential finds in a cell of 320 atoms.", "HSE06 samples the supercell's whole zone with a mesh of 4 k-points.", "The search follows a limited number of forms and hops, and can miss a lower path.", "Fixed settings of the search for hops, unless a run says otherwise: BFGS relaxes the defect's forms to 0.015 eV/Å or for 150 steps, whichever comes first. Each hop is first relaxed halfway along, in up to 5 of the roomiest ways past the atoms in between. Only hops that may bear on a barrier, and a few more, get a band, by one of those ways. Another way gets one only if its middle lies below that band's top, so a lower way can be missed. A band starts with 5 to 9 images between its ends, and has springs of 1 eV/Å² and the improved tangent. FIRE moves it to 0.3 eV/Å or for 25 steps, and then, with its top image climbing and looser limits for the others, to 0.04 eV/Å or for 80 steps. A band that passes a resting place is split there. A top image that hasn't settled is then moved on its own, by BFGS. A hop is given up if its ends relax to other places, if over 0.12 eV/Å is left on its top image, or if an atom jumps over 2.2 Å between images. In a larger cell BFGS relaxes each form and saddle to 0.01 eV/Å or for 110 steps, with a saddle kept from moving along its unstable mode, or along its band if none is found. It counts as lost there if its fastest atom's distance to one of its 4 nearest neighbours changes by over 0.3 Å. Any band still running 120 minutes into the search is stopped, and so is any relaxation at 180 minutes.", "Fixed settings of the denser bands in PET-MAD: up to 12 hops that still have no saddle, and may decide the easiest path or the barrier that was asked for, get such bands from two starts, and keep the lower. Those have 7 to 35 images between their ends, whatever number the run has set, and springs of 5 eV/Å². FIRE moves them whole for up to 250 steps, and only then do their top images climb, by BFGS. They are given up 220 minutes into the search, and in this potential the search's other two limits on time are 180 minutes longer than usual.", "Fixed settings of DFT's correction of a hop: it takes up to 10 quasi-Newton steps, which start from the potential's force constants and move no atom over 0.2 Å. They end once the next is predicted to change the energy by under 0.02 eV, or 0.06 after the last that is allowed, and that change is added. A saddle whose first forces reach 0.15 eV/Å (rms) is also tested by a step off it, if any step is left. HSE06 takes its own such steps after the semilocal functional's, from that one's geometry and force constants wherever it has settled the cell.", "The values leave out spin–orbit coupling.", "The remaining notes are on the crystal's structure and ground state.", "r²SCAN puts Cu's and Ag's filled d levels too high, so such a compound's gap is typically 0.6 to 1.1 eV too narrow, and can close."], "caution": "Some of these results are doubtful; see the notes after them.", "values": {"barrier_eV": 0.79, "path_crosses_the_crystal": "along [102]", "hops_calculated_in_DFT": [{"between": "two Cu sites", "length_Å": 5.57, "direction": "along ⟨102⟩", "saddle_above_the_lowest_form_eV": 0.79}], "neighbours_of_the_moving_ion": {"at_the_limiting_saddle": "2 Se at 2.34 to 2.70 Å and 1 Te at 2.48 Å", "nearest_other_atom_there": "Cd at 2.74 Å", "nearest_Se_there_had_they_not_moved": "2.18 to 2.82 Å", "nearest_Se_when_it_is_on_its_lattice_site": "3 at 2.43 Å"}, "size_correction_in_the_barrier_eV": -0.03, "by_the_learned_potential_alone": {"barrier_eV": 0.79, "energies_along_the_limiting_hop_without_size_correction_eV": [0.0, 0.15, 0.5, 0.82, 0.77, 0.72, 0.73, 0.74, 0.56, 0.17, 0.0], "limiting_hop_bows_by_Å": 0.8}}, "structure": {"cell": {"a": 8.287, "b": 8.237, "c": 6.878, "beta": 126.03}, "sites": [["Cu", "4b", 0, 0.2373, 0], ["Cd", "2a", 0.4943, 0, 0.4776], ["Si", "2a", 0.9767, 0, 0.4798], ["Te", "2a", 0.3524, 0, 0.7599], ["Se", "2a", 0.8913, 0, 0.7448], ["Se", "4b", 0.3576, 0.2779, 0.2237]], "relaxed_in": "r²SCAN", "starting_structure": "a calculated one from the Open Quantum Materials Database"}, "ground_state": {"method": "r²SCAN", "program": "dft", "energy_above_hull_meV_per_atom": 21, "magnetic_order": "none"}, "notes_on_the_results": {"notes": ["For comparison, r²SCAN by the DFT code puts the limiting saddle 0.78 eV above the same form of the vacancy, with the same correction for the cell's size, where HSE06 has 0.79. r²SCAN's forces were already small for the vacancy and the saddle, which it left as the potential had relaxed them.", "On the vacancy as the potential had relaxed it, HSE06 found forces of 0.21 eV/Å (rms), and took 1 step, which moved atoms by up to 0.04 Å. On the saddle as the potential had relaxed it, HSE06 found forces of 0.20 eV/Å (rms), and took 1 step, which moved atoms by up to 0.08 Å.", "Of 6 candidate hops, the potential has a finished band for each. With no correction for the cell's size, it has the limiting hop's top at 0.82 eV. The lowest hops that this calculation left to the potential are one of 3.91 Å along b, with its top at 0.92 eV; one of 4.15 Å along a, at 0.97 eV; one of 4.33 Å along b, at 1.20 eV.", "The limiting hop has another hump, at 0.74 eV in the potential, which DFT didn't calculate, so the barrier may be higher.", "HSE06's barrier was sought only for the easiest path. In the semilocal functional, the easiest path takes 0.78 eV, and joining hops into one network in all three directions takes 0.88 eV, by a calculation that rests partly on structures which only the potential relaxed.", "In the supercell the potential has 0.82 eV for the saddle that limits its own easiest path, and on the same structures, with no atom moved, a second potential, PET-OMat, has 0.76 eV."]}, "run_times": {"this_property": ["HSE06 single point (8 atoms, 48 k-points): 22 s on 16 vCPUs (AMD EPYC).", "HSE06 single point, 5 runs (63 atoms, 4 k-points, charged cell): 79 s to 2.1 min each on 32 vCPUs (AMD EPYC), summing to 9.4 min.", "r²SCAN single point (8 atoms, 48 k-points): 9 s on 4 vCPUs (AMD EPYC).", "r²SCAN single point, 2 runs (63 atoms, 4 k-points, charged cell): 20 to 24 s each on 16 vCPUs (AMD EPYC).", "The learned potential PET-MAD, relaxations and nudged elastic bands for a vacancy's hops, then single points of the smaller cell in PET-OMat (63 atoms, at least 6 paths, minima and saddles relaxed again with 319 atoms): 3.2 min on 16 vCPUs (Intel Xeon).", "The learned potential PET-MAD, finite-difference Hessian to precondition DFT's steps, 2 runs (63 atoms): 64 to 65 s each on 4 vCPUs (AMD EPYC).", "Together these used 6.3 vCPU-hours."]}}